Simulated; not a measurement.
{"material": "amorphous SiO₂/largely crystalline HfO₂ with an oxide layer of 50% Lu and 50% P", "family": "dipole layers between amorphous silica and largely crystalline hafnia", "design": {"dopant": "P", "codopant": "Lu", "share": 50}, "added_cations_1e14_per_cm2": {"Lu": 3.63, "P": 3.63}, "method": "Learned potentials made this structure. NEP89 quenched the two films, and PET-MAD relaxed them, and then, with every mass set to 25 u, melted the middle of the stack at 5000 K, held it at 3200 K for 4.5 ps, cooled it to 1400 K in 9 ps and then to 100 K, and relaxed it. r²SCAN at 500 eV (PAW, Γ point, dipole correction) then relaxed it for up to 12 steps, towards 0.12 eV/Å. Atoms tagged 0 stayed where the potentials put them, and those tagged 2 moved as one body. The undoped stacks' and crystalline oxides' values were calculated beforehand in the DFT code, with the same PAW files. A threshold shift is the vacuum step of a blank, which is the same stack with a layer of HfO₂, less this stack's. In trials with P alone, no chain of bonds joined the silica to the hafnia in 3 of 16 cells. The shift of such a cell is that of two separate faces with the oxide between them, and not of a bonded gate stack.", "check_against_measurements": "This method missed its check: for six elements, differences between mean shifts were 0.32 V off, where 0.25 was allowed and predicting no change gives 0.44. That supports a large change's direction, and not its size. The other quantities are unchecked. No measured shift was compared for Lu. No measured shift was compared for P.", "limits": "There is no silicon channel, gate metal or fixed charge, and the layer was put at the interface by hand. The potentials have no explicit long-range electrostatics. PET-MAD's energies favour large dipoles more than r²SCAN's do, so it probably exaggerates differences between layers. The slab's free faces can set its gap. The melt's height is fixed by an assumed volume for each oxide, which the added thickness mostly repeats.", "note": "This is one small glass. Its step scatters from glass to glass by 0.6 to 1.2 V, depending on the layer, so only the mean of many is a prediction. A state's shares are as the DFT code divides it among the atoms, and another division would give other shares.", "zero_of_the_shifts": "The blank only adds HfO₂ to HfO₂, which should shift nothing, yet its vacuum step lies 0.26 ± 0.05 V from that of the stack with no layer, for an unknown cause. So the zero of these shifts is unsure by about that much, and those from the blank were mostly more negative than the measured ones.", "threshold_shift_of_all_cells_V": {"mean": -0.295, "standard_error": 0.094, "cells": 126, "mean_from_the_stack_with_no_layer": -0.034}, "r2SCAN": {"vacuum_step_hafnia_less_silica_eV": 0.07, "slab_gap_eV": 3.803, "highest_filled_state_shares": {"Si": 0.0, "O": 0.94, "Hf": 0.06, "P": 0.0, "Lu": 0.0}, "lowest_empty_state_shares": {"Si": 0.22, "O": 0.68, "Hf": 0.0, "P": 0.0, "Lu": 0.09}, "threshold_shift_V": -1.489, "largest_force_left_eV_per_angstrom": 0.233, "dopants": {"Lu": {"effective_coordination_number": 4.4, "oxygen_bond_angstrom": 2.169, "share_of_its_oxygens_on_Si": 0.44, "share_of_its_oxygens_on_Hf": 0.19}, "P": {"effective_coordination_number": 3.96, "oxygen_bond_angstrom": 1.535, "share_of_its_oxygens_on_Si": 0.31, "share_of_its_oxygens_on_Hf": 0.31}}, "Si_O_Si_bridges": 41, "oxygens_on_one_Si": 14, "O_O_bonds": 0}, "structure_from_the_learned_potentials": {"cell_angstrom": [10.5, 10.5, 30.0], "elements": "Si O O Si Si Si Si O O Si Si O Si O O O O O O Si O O Si O O O O Si O Si O Si O O O O O O Si O O O Si O Si O Si Si O Si O Si Si O O Si O O O O O O O Si O Si O O O O O O O O O Hf Hf Hf O O O Hf O Hf O Hf O Hf Hf Hf O O O Hf O O Hf Hf O O Hf Hf O O O Hf O O Hf O O Hf O O O O O Hf Hf O O Hf O O Hf O O Hf Hf O O O O O O O O O O O Hf O O O O P O O O O O O O O Lu P P O P Lu O O O O O Lu Lu O", "tags": "000110000011010101110110011001011111011101001111100011011110010010101010121212222212222122112112112121211122111211212122112212222111211211211122111111111111111111111111", "positions_angstrom": [[0.76, 0.581, 6.055], [4.452, 4.374, 8.221], [8.65, 3.185, 6.944], [4.432, 4.921, 12.038], [0.329, 5.449, 9.794], [4.683, 7.5, 6.755], [5.706, 1.906, 6.148], [0.191, 9.733, 6.762], [2.17, 0.05, 5.403], [8.631, 1.666, 6.355], [5.743, 7.015, 10.508], [4.143, 7.038, 10.332], [9.533, 9.768, 7.905], [4.694, 6.714, 18.636], [4.379, 6.017, 6.142], [0.711, 4.895, 11.267], [1.183, 1.844, 6.981], [6.044, 9.085, 16.815], [7.464, 4.964, 13.778], [7.573, 0.905, 13.599], [5.341, 3.475, 5.883], [5.593, 10.294, 9.784], [6.432, 3.77, 14.016], [3.704, 10.429, 7.658], [3.813, 7.754, 8.111], [4.539, 10.245, 12.147], [1.875, 8.378, 9.876], [9.352, 4.511, 7.548], [2.787, 3.875, 6.244], [1.624, 4.851, 12.632], [4.206, 8.718, 5.764], [2.257, 2.254, 14.052], [10.166, 9.645, 9.4], [9.646, 0.832, 16.201], [0.619, 10.1, 14.388], [7.112, 0.084, 12.218], [7.197, 1.58, 5.605], [6.291, 8.314, 11.374], [3.614, 3.41, 9.305], [5.796, 5.851, 11.668], [8.646, 0.603, 7.598], [4.013, 4.065, 10.727], [1.56, 3.396, 7.192], [2.054, 3.38, 8.737], [2.862, 7.231, 9.326], [2.157, 3.318, 12.854], [0.264, 8.382, 10.264], [5.158, 8.612, 15.514], [0.003, 8.428, 11.818], [7.62, 7.162, 7.903], [9.89, 1.242, 5.362], [4.726, 0.668, 8.688], [5.926, 9.929, 11.359], [4.539, 9.995, 14.679], [8.622, 8.436, 7.9], [10.256, 0.874, 14.712], [6.854, 6.811, 9.348], [3.931, 1.823, 9.53], [4.987, 4.108, 13.315], [9.582, 4.357, 9.144], [0.354, 4.46, 6.913], [10.114, 6.917, 9.76], [4.675, 0.869, 5.428], [4.265, 4.461, 6.597], [9.166, 1.166, 13.528], [3.661, 10.243, 6.033], [1.867, 5.919, 9.157], [8.454, 5.859, 7.319], [0.805, 5.433, 13.884], [5.608, 1.663, 7.765], [6.816, 2.322, 13.428], [6.298, 7.531, 7.016], [2.438, 5.274, 20.244], [6.502, 1.597, 24.636], [4.994, 8.302, 20.853], [5.064, 1.596, 23.11], [5.547, 1.403, 19.109], [10.32, 5.091, 23.106], [6.176, 10.345, 22.823], [8.947, 5.09, 24.574], [3.65, 6.851, 22.63], [10.314, 1.595, 23.107], [6.202, 3.536, 15.651], [5.062, 8.597, 23.116], [3.648, 10.349, 22.627], [7.649, 10.344, 24.208], [8.908, 3.336, 22.622], [3.396, 7.085, 20.525], [7.652, 6.844, 24.208], [7.653, 3.341, 24.206], [7.121, 10.115, 19.004], [10.262, 6.745, 19.16], [3.691, 8.601, 24.588], [0.762, 4.889, 19.22], [8.998, 6.133, 16.213], [8.902, 6.846, 22.623], [0.699, 1.575, 18.73], [8.599, 0.095, 20.424], [1.25, 8.596, 24.635], [7.596, 4.949, 20.54], [2.399, 6.846, 24.212], [8.752, 3.284, 20.545], [6.185, 3.344, 22.814], [10.079, 4.999, 20.994], [10.014, 1.559, 20.9], [3.619, 3.485, 20.559], [0.936, 3.343, 22.815], [6.508, 5.092, 24.636], [8.012, 10.419, 16.923], [9.57, 8.708, 20.756], [1.903, 8.325, 21.051], [2.401, 3.343, 24.209], [4.238, 1.829, 17.425], [9.504, 0.258, 18.668], [0.928, 6.845, 22.822], [4.556, 10.237, 18.978], [0.926, 10.347, 22.821], [8.793, 6.723, 20.49], [2.397, 10.347, 24.212], [8.943, 8.596, 24.578], [0.745, 2.228, 14.652], [5.652, 8.65, 18.908], [3.692, 1.596, 24.584], [3.658, 3.342, 22.626], [6.048, 5.305, 19.287], [6.177, 6.846, 22.824], [1.256, 5.093, 24.635], [10.313, 8.596, 23.108], [5.068, 5.093, 23.111], [3.531, 4.247, 17.088], [1.79, 2.337, 17.157], [2.302, 7.501, 18.702], [8.899, 10.346, 22.621], [4.834, 5.246, 20.994], [7.157, 4.409, 17.784], [6.503, 8.595, 24.638], [1.857, 2.899, 19.764], [7.202, 7.199, 19.387], [1.25, 1.599, 24.636], [7.401, 1.809, 20.309], [0.883, 8.64, 19.469], [9.883, 3.357, 18.874], [3.696, 5.094, 24.58], [8.942, 1.59, 24.581], [5.101, 3.505, 19.177], [9.516, 7.52, 15.869], [1.076, 5.123, 17.27], [6.042, 7.835, 14.424], [0.552, 7.56, 15.866], [1.595, 10.41, 19.031], [2.842, 8.822, 13.222], [3.042, 5.68, 12.455], [4.691, 1.751, 20.923], [2.846, 0.867, 13.427], [7.411, 6.967, 13.314], [3.243, 2.782, 16.819], [7.31, 3.31, 16.742], [7.075, 1.908, 17.413], [3.66, 10.049, 13.42], [2.951, 6.358, 17.091], [8.899, 8.592, 16.774], [7.298, 0.166, 15.005], [8.656, 3.339, 16.06], [9.121, 7.784, 14.356], [3.885, 7.749, 15.928], [0.842, 8.208, 13.714], [10.342, 4.584, 15.679], [3.291, 2.654, 15.23]]}, "structure_after_r2SCAN": {"cell_angstrom": [10.5, 10.5, 30.0], "elements": "Si O O Si Si Si Si O O Si Si O Si O O O O O O Si O O Si O O O O Si O Si O Si O O O O O O Si O O O Si O Si O Si Si O Si O Si Si O O Si O O O O O O O Si O Si O O O O O O O O O Hf Hf Hf O O O Hf O Hf O Hf O Hf Hf Hf O O O Hf O O Hf Hf O O Hf Hf O O O Hf O O Hf O O Hf O O O O O Hf Hf O O Hf O O Hf O O Hf Hf O O O O O O O O O O O Hf O O O O P O O O O O O O O Lu P P O P Lu O O O O O Lu Lu O", "tags": "000110000011010101110110011001011111011101001111100011011110010010101010121212222212222122112112112121211122111211212122112212222111211211211122111111111111111111111111", "positions_angstrom": [[0.76, 0.581, 6.055], [4.452, 4.374, 8.221], [8.65, 3.185, 6.944], [4.324, 4.889, 12.0], [0.271, 5.512, 9.734], [4.683, 7.5, 6.755], [5.706, 1.906, 6.148], [0.191, 9.733, 6.762], [2.17, 0.05, 5.403], [8.631, 1.666, 6.355], [5.672, 6.916, 10.474], [4.068, 6.844, 10.27], [9.533, 9.768, 7.905], [3.743, 6.613, 18.33], [4.379, 6.017, 6.142], [0.62, 5.064, 11.228], [1.183, 1.844, 6.981], [5.208, 8.817, 16.597], [7.394, 4.707, 13.723], [7.367, 0.658, 13.56], [5.341, 3.475, 5.883], [5.591, 10.235, 9.693], [6.276, 3.56, 13.886], [3.704, 10.429, 7.658], [3.813, 7.754, 8.111], [4.345, 10.265, 11.928], [1.853, 8.352, 9.836], [9.352, 4.511, 7.548], [2.787, 3.875, 6.244], [1.485, 4.884, 12.589], [4.206, 8.718, 5.764], [1.848, 2.145, 13.739], [10.168, 9.676, 9.394], [9.321, 0.815, 16.209], [0.585, 9.996, 14.636], [6.935, -0.055, 12.149], [7.197, 1.58, 5.605], [6.076, 8.243, 11.325], [3.6, 3.397, 9.283], [5.723, 5.786, 11.675], [8.646, 0.603, 7.598], [3.885, 4.08, 10.691], [1.56, 3.396, 7.192], [2.054, 3.38, 8.737], [2.813, 7.192, 9.277], [1.828, 3.298, 12.632], [0.246, 8.396, 10.254], [4.416, 8.389, 15.242], [-0.025, 8.408, 11.803], [7.62, 7.162, 7.903], [9.89, 1.242, 5.362], [4.726, 0.668, 8.688], [5.766, 9.84, 11.27], [4.066, 9.863, 14.404], [8.622, 8.436, 7.9], [10.048, 0.683, 14.752], [6.83, 6.766, 9.338], [3.944, 1.82, 9.532], [4.887, 3.914, 13.134], [9.582, 4.357, 9.144], [0.354, 4.46, 6.913], [10.064, 6.975, 9.675], [4.675, 0.869, 5.428], [4.265, 4.461, 6.597], [8.963, 0.636, 13.549], [3.661, 10.243, 6.033], [1.79, 5.918, 9.045], [8.454, 5.859, 7.319], [0.621, 5.461, 13.825], [5.608, 1.663, 7.765], [6.808, 2.157, 13.35], [6.298, 7.531, 7.016], [1.402, 5.162, 20.044], [5.424, 1.506, 24.39], [3.978, 8.197, 20.575], [3.985, 1.505, 22.864], [4.63, 1.329, 18.935], [9.241, 5.0, 22.86], [5.098, 10.254, 22.577], [7.868, 4.999, 24.328], [2.572, 6.76, 22.385], [9.236, 1.504, 22.861], [5.759, 3.394, 15.443], [3.983, 8.506, 22.87], [2.57, 10.258, 22.382], [6.571, 10.253, 23.962], [7.83, 3.244, 22.377], [2.389, 6.984, 20.265], [6.574, 6.752, 23.962], [6.574, 3.249, 23.96], [6.282, 9.934, 18.745], [9.296, 6.617, 18.884], [2.612, 8.51, 24.342], [-0.215, 4.731, 18.964], [8.297, 6.245, 15.626], [7.824, 6.754, 22.377], [-0.155, 1.453, 18.144], [7.656, -0.002, 20.248], [0.172, 8.505, 24.389], [6.593, 4.852, 20.338], [1.321, 6.754, 23.966], [7.767, 3.172, 20.301], [5.107, 3.253, 22.569], [9.074, 4.883, 20.724], [8.945, 1.478, 20.762], [2.596, 3.386, 20.299], [-0.143, 3.252, 22.569], [5.429, 5.001, 24.39], [7.35, 10.312, 16.894], [8.609, 8.597, 20.517], [0.9, 8.23, 20.763], [1.323, 3.252, 23.963], [3.66, 1.813, 17.12], [8.621, 0.191, 18.496], [-0.15, 6.754, 22.576], [3.693, 10.156, 18.688], [-0.152, 10.255, 22.576], [7.83, 6.613, 20.234], [1.319, 10.256, 23.966], [7.864, 8.504, 24.332], [0.327, 2.103, 14.309], [4.73, 8.523, 18.66], [2.614, 1.505, 24.338], [2.579, 3.251, 22.381], [5.066, 5.197, 19.074], [5.099, 6.755, 22.578], [0.177, 5.002, 24.389], [9.235, 8.505, 22.862], [3.99, 5.002, 22.865], [2.792, 4.211, 16.697], [1.212, 2.193, 16.754], [1.351, 7.401, 18.421], [7.82, 10.255, 22.375], [3.811, 5.174, 20.73], [6.374, 4.244, 17.689], [5.424, 8.504, 24.392], [0.948, 2.798, 19.307], [6.242, 7.073, 19.139], [0.171, 1.508, 24.391], [6.412, 1.676, 20.08], [-0.083, 8.547, 19.174], [8.976, 3.155, 18.68], [2.617, 5.003, 24.334], [7.864, 1.499, 24.335], [4.118, 3.423, 18.963], [9.039, 7.601, 15.635], [0.183, 4.949, 17.004], [5.419, 7.532, 14.305], [0.044, 7.407, 15.811], [0.651, 10.31, 18.672], [2.534, 8.795, 12.732], [2.959, 5.621, 12.519], [3.658, 1.651, 20.666], [2.474, 0.811, 13.022], [7.102, 6.791, 13.537], [2.636, 2.715, 16.482], [6.722, 3.183, 16.659], [6.467, 1.767, 17.244], [3.317, 10.009, 13.07], [2.037, 6.287, 16.776], [8.432, 8.562, 16.651], [6.865, 0.001, 14.936], [8.124, 3.286, 16.092], [8.821, 8.065, 14.158], [2.981, 7.66, 15.439], [0.746, 8.14, 13.745], [9.634, 4.524, 15.28], [2.867, 2.503, 14.926]]}, "run_times": ["melt and quench of 2 cells with the learned potential PET-MAD, 64 runs (168 atoms): 2,691 to 5,800 s each on 4 vCPUs (AMD EPYC, Intel Xeon).", "r²SCAN relaxation, 128 runs (168 atoms): 142 to 1,393 s each on 16 vCPUs (AMD EPYC, Intel Xeon).", "HSE06 single point, 4 runs (168 atoms): 432 to 876 s each on 16 vCPUs (AMD EPYC, Intel Xeon)."]}